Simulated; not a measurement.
{"formula": "La5Y3O12", "space_group": "I2_12_12_1", "property": "spin–orbit splittings at the band edges", "method": {"name": "r²SCAN with spin–orbit coupling", "program": "dft", "known_error": "In our tests on 11 semiconductors with no atom heavier than tellurium, r²SCAN's split-off energies were typically 5% under the measured ones (in Carrier and Wei, arXiv:cond-mat/0403409), while its gaps are usually too narrow, and its spin splittings have had only one test against measurement (Sakano et al., arXiv:1205.3005)."}, "notes": ["The bands, and so the gap, were made self-consistent with spin–orbit coupling, with no atom moved.", "Coordinates of k are in the reciprocal axes of the conventional cell.", "The remaining notes are on the crystal's structure and ground state.", "The gap in r²SCAN is typically 20 to 30% too narrow, by our tests."], "structure": {"cell": {"a": 11.066, "b": 11.075, "c": 11.144}, "sites": [["La", "4a", 0.2182, 0, 0.25], ["La", "4a", 0.7222, 0, 0.25], ["La", "4b", 0.25, 0.7813, 0], ["La", "4c", 0, 0.25, 0.2144], ["La", "4c", 0, 0.25, 0.7217], ["Y", "4b", 0.25, 0.2848, 0], ["Y", "8d", 0.0003, 0.0039, 0.9976], ["O", "8d", 0.0932, 0.1317, 0.3735], ["O", "8d", 0.1038, 0.3591, 0.8761], ["O", "8d", 0.126, 0.0945, 0.6355], ["O", "8d", 0.1281, 0.4026, 0.1291], ["O", "8d", 0.1346, 0.3746, 0.5964], ["O", "8d", 0.14, 0.1333, 0.0901]], "relaxed_in": "r²SCAN", "starting_structure": "a guess, made by putting other elements into another crystal's structure, and relaxing or resizing it with learned potentials"}, "values": {"r²SCAN_gap_without_the_coupling_eV": 3.62, "r²SCAN_gap_with_the_coupling_eV": 3.62, "valence_top_at": "zone-boundary point k = (0, 0, 1)", "conduction_bottom_at": "Γ", "valence_spin_splitting_meV": 0, "valence_spin_splitting_coefficient_α_eV_Å": 0.05, "conduction_spin_splitting_meV": 0, "conduction_spin_splitting_coefficient_α_eV_Å": "under 0.05"}, "ground_state": {"method": "r²SCAN", "program": "dft", "energy_above_hull_meV_per_atom": 28, "magnetic_order": "none"}, "notes_on_the_results": {"notes": ["Without the coupling, neither edge is a threefold level that lies clear of the other bands, so no split-off energy is given.", "Spins at the valence edge: the band's two branches lie within 1 meV of each other. Near the zone-boundary point k = (0, 0, 1) they part by 2αk, with a linear coefficient α of 0.05 eV Å along [0 1 0], under 0.05 along [0 0 1], and next to nothing at right angles to both. The spins point towards the point or away from it, in a radial pattern. Their component along any one axis makes up at most 69% of their squared length, with each direction of k weighted by its splitting squared. Rashba's pattern makes up 0% of the spins' squared length, with the same weights.", "Spins at the conduction edge: the band's two branches lie within 1 meV of each other. Near Γ they have no splitting that is linear in k, or one with a coefficient under 0.05 eV Å."]}, "run_times": {"this_property": ["r²SCAN+SOC single point with band energies (40 atoms, 16 k-points, with a search for the band edges over many further k-points): 4.0 min on 16 vCPUs (AMD EPYC)."]}}